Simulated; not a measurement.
{"formula": "Ag2PdO2", "space_group": "Immm", "property": "vacancy", "of": {"defect": "O vacancy", "charge": 0}, "method": {"name": "r²SCAN supercell, relaxed in a fixed cell", "program": "dft", "known_error": "In 25 pure metals the vacancy's energy was 0.3 eV from the measured one on average and up to 1.1 eV off, and O's in twelve oxides 0.8 eV and up to 1.9; no alloy or metallic compound was checked, and of magnetic compounds only two oxides, whose O vacancies were 0.3 and 0.9 eV too high."}, "notes": ["It is in a supercell of 80 atoms that repeats every 10.9 Å.", "In the compound the chemical potential of O is at most its element's, and wherever it is lower, the vacancy costs less by as much.", "Only the neutral defect was calculated, though in a crystal with a gap a charged one may cost less.", "The remaining notes are on the crystal's structure and ground state.", "r²SCAN puts Cu's and Ag's filled d levels too high, so such a compound's gap is typically 0.8 to 1.5 eV too narrow, and can close."], "values": {"formation_energy_with_its_atom_put_in_its_element_eV": 1.38, "the_same_with_no_atom_moved_eV": 1.95, "element_as": "O₂ molecules", "change_of_net_moment_muB": 0.0}, "structure": {"cell": {"a": 3.01, "b": 4.554, "c": 9.938}, "sites": [["Ag", "4i", 0, 0, 0.3576], ["Pd", "2a", 0, 0, 0], ["O", "4j", 0.5, 0, 0.1392]], "relaxed_in": "r²SCAN", "starting_structure": "a measured one from the Crystallography Open Database"}, "ground_state": {"method": "r²SCAN", "program": "dft", "energy_above_hull_meV_per_atom": 33, "magnetic_order": "none"}, "notes_on_the_results": {"notes": ["Relaxing moves the nearest atoms: 2 Pd by 0.07 Å inwards; 2 Ag by 0.32 Å inwards.", "The crystal's gap in r²SCAN is 0.26 eV, and the vacancy leaves no level deep in it, and no free electrons or holes. Its filled levels lie in the valence band or near it, so any electrons that it frees lie that low, which doesn't rule out a deep donor.", "A learned potential (PET-OMat) gave DFT its first guess, and found no other low minimum by pushing the atoms around this vacancy. From the undistorted crystal, DFT reached the same energy."]}, "run_times": {"this_property": ["The learned potential PET-OMat, relaxations of a supercell with a vacancy (79 atoms, 1 defect position): 56 s on 16 vCPUs (AMD EPYC).", "r²SCAN relaxation in a fixed cell, 3 runs (16 k-points): from 37 s (79 atoms, 6 steps) to 2.0 min (79 atoms, 7 steps) on 16 vCPUs, summing to 3.5 min.", "r²SCAN single point, 6 runs (79 atoms): from 39 s to 2.2 min (both of those: 16 k-points, spin-polarised) on 16 vCPUs, summing to 7.2 min.", "r²SCAN single point, 2 runs (5 atoms): 7 s (256 k-points) and 8 s (512 k-points) on 4 vCPUs.", "Together these used 3.1 vCPU-hours.", "Its runs, timed or not, include those on the perfect crystal, but not any shared ones behind its element's energy."]}}